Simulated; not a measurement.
{"formula": "RbSmMo2O8", "space_group": "Pbcn", "property": "effective masses", "method": {"name": "r²SCAN without spin–orbit coupling or phonons, as the bare bands' conductivity masses, averaged over each edge's carriers at 300 K", "program": "Our DFT code and BoltzTraP2 26.3.1"}, "notes": ["A carrier's mass is the harmonic mean over directions.", "The distance to the next band is the least at one k-point, among the states within 0.1 eV of the edge.", "Real 4f levels, which are left out, can lie within the gap, and then take the place of a band edge.", "Values are capped at 50 mₑ. A heavier mass is only rough, and the interpolation's noise can make it far too light.", "The remaining notes are on the crystal's structure and ground state.", "Sm is calculated as trivalent, with its 4f electrons held in the core, so their moment and levels are left out. Its PAW file is pslibrary's, regenerated with an added f projector that was set by agreement with VASP.", "Sm's empty 4f level may really lie below the conduction band, and narrow the gap.", "The gap in r²SCAN is usually too narrow, unless a real 4f level lies inside it."], "caution": "Some of these results are doubtful; see the notes after them.", "structure": {"cell": {"a": 5.142, "b": 19.161, "c": 8.147}, "sites": [["Rb", "4c", 0, 0.2282, 0.25], ["Sm", "4c", 0, 0.9945, 0.25], ["Mo", "8d", 0.0208, 0.4011, 0.5134], ["O", "8d", 0.1017, 0.3174, 0.9783], ["O", "8d", 0.2253, 0.4037, 0.3393], ["O", "8d", 0.2473, 0.4641, 0.0019], ["O", "8d", 0.2369, 0.41, 0.6834]], "relaxed_in": "r²SCAN", "starting_structure": "a measured one from the Crystallography Open Database"}, "values": {"electron_mass_mₑ": 3.3, "electron_masses_by_direction_mₑ": {"along c": 2.2, "along a": 2.3, "along b": "over 50"}, "electron_density_of_states_mass_mₑ": 3.8, "effective_density_of_conduction_states_at_300_K_per_cm3": 1.8e+20, "conduction_bottom_at": "Γ", "distance_to_the_next_conduction_band_eV": 0.0, "hole_mass_mₑ": 4.3, "hole_masses_by_direction_mₑ": {"along c": 2.3, "along a": 3.7, "along b": "over 50"}, "hole_density_of_states_mass_mₑ": 6.7, "effective_density_of_valence_states_at_300_K_per_cm3": 4.4e+20, "valence_top_at": "Γ", "distance_to_the_next_valence_band_eV": 0.0}, "ground_state": {"method": "r²SCAN", "program": "our DFT code", "energy_above_hull_meV_per_atom": 0, "magnetic_order_without_4f_moments": "none"}, "notes_on_the_results": {"notes": ["Electrons, whose edge lies at Γ: 2.20 mₑ along c, 2.30 along a and 65 along b, with a harmonic mean of 3.31. Their density-of-states mass, with all bands and valleys, is 3.76 mₑ. At the edge's own wavevector, the next band lies 0.02 eV higher. Among the states within 0.1 eV of the edge, that vertical distance falls to zero.", "Holes, whose edge lies at Γ: 2.31 mₑ along c, 3.73 along a and 350 along b, with a harmonic mean of 4.27. Their density-of-states mass, with all bands and valleys, is 6.72 mₑ. At the edge's own wavevector, the next band lies 0.01 eV lower. Among the states within 0.1 eV of the edge, that vertical distance falls to zero.", "The remaining notes are on the crystal's structure and ground state.", "Learned potentials relaxed some other structures of this formula and put them higher, and DFT didn't calculate them, so one may still be lower."], "on_the_method": {"known_error": "We have no test on bands as narrow as its electrons' and holes', whose masses depend strongly on the functional, and whose real carriers often hop as small polarons."}}, "run_times": {"this_property": ["Our DFT code, r²SCAN single point with band energies, 5 runs (48 atoms, 12 k-points): from 22 s (bands at 24 k-points) to 2.5 min (bands at 320 k-points) on 16 vCPUs (AMD EPYC), summing to 8.4 min.", "BoltzTraP2, band interpolation and Boltzmann transport (48 atoms, 28 bands, 371 irreducible k-points): 9 s on 4 vCPUs (AMD EPYC).", "Together these used 2.2 vCPU-hours."]}}